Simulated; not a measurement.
{"formula": "Y4MgRh", "space_group": "F-43m", "property": "electric field gradients and quadrupole couplings", "method": {"name": "r²SCAN", "program": "dft", "known_error": "In our tests on 74 crystals, none a known magnet or with a U, 83 quadrupole couplings lay typically 10% from the measured ones, but small ones can be far off, and in four salts with nearly degenerate d orbitals Fe's Mössbauer splittings were mostly 1.6 to 3 times too large."}, "notes": ["The gradients are for atoms at rest. Vzz is the tensor's principal value of largest size. A coupling is the size of eQVzz/h, for the isotope's tabulated quadrupole moment Q (Stone, IAEA, INDC(NDS)-0833, 2021). A site's number counts its element's sites in the structure's order.", "The gradients are those of the magnetic state, whose order, uneven filling of the orbitals or slight distortion can give a site a gradient or an asymmetry that the structure's symmetry forbids. Where it makes a site's atoms differ, the largest is given. An NQR line leaves out the hyperfine field of that order, which would split it."], "caution": "Some of these results are doubtful; see the notes after them.", "values": {"sites": {"Y1": {"Vzz_1e21_V_per_m2": -0.31, "asymmetry": 0.0}, "Y2": {"Vzz_1e21_V_per_m2": 0.9, "asymmetry": 0.56}, "Y3": {"Vzz_1e21_V_per_m2": -5.8, "asymmetry": 0.2}, "Mg": {"Vzz_1e21_V_per_m2": -0.18, "asymmetry": 0.0, "Vzz_axis": "along ⟨111⟩", "isotope": "25Mg", "quadrupole_coupling_size_MHz": 0.844, "highest_NQR_line_MHz": 0.253}, "Rh": {"Vzz_1e21_V_per_m2": 11.3, "asymmetry": 0.0}}}, "structure": {"cell": {"a": 13.79}, "sites": [["Y", "16e", 0.0957, 0.0957, 0.0957], ["Y", "24f", 0.314, 0, 0], ["Y", "24g", 0.5622, 0.25, 0.25], ["Mg", "16e", 0.3289, 0.3289, 0.3289], ["Rh", "16e", 0.8912, 0.8912, 0.8912]], "relaxed_in": "r²SCAN", "starting_structure": "a calculated one from the Materials Project"}, "ground_state": {"method": "r²SCAN", "program": "dft", "energy_above_hull_meV_per_atom": 0, "magnetic_order": "ferromagnetic", "kind_of_order_is_decided_in_this_method": false}, "notes_on_the_results": {"notes": ["Among the atoms of Mg, Vzz lies along 4 different directions.", "At Y1, Y2, Y3 and Rh, a coarser mesh of k-points may change the gradient by up to a quarter, or by 0.04 × 10²¹ V/m² where it is small.", "The remaining notes are on the crystal's structure and ground state.", "The magnetic order is undecided, since the lowest states are too close to rank with confidence. DFT often gives a metal weak moments that the real one lacks, so this one's may not be real."]}, "run_times": {"this_property": ["r²SCAN single point with electric field gradients, 2 runs (24 atoms, spin-polarised): 78 s (5×5×5 k-mesh) and 1.9 min (7×7×7 k-mesh) on 16 vCPUs (Intel Xeon)."]}}